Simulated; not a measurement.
{"formula": "CsScVI6", "space_group": "P312", "property": "relaxed structure and formation energy", "method": {"name": "r²SCAN+U+rVV10 (U = 1 eV on V)", "program": "our DFT code", "known_error": "On oxides and halides with a U in our tests, it missed measured formation enthalpies by 0.03 eV per atom and volumes by 2% on average. Its competing phases and elements may have used any of our builds. Put on one zero, their energies agreed within 0.13 meV per atom in nine of ten, but about one magnetic run in fifty ended in another state."}, "notes": ["A learned potential took the relaxation's first steps, and DFT finished it. No distortion of lower symmetry was looked for, except any that an order of spins or orbitals brings, so the crystal may be unstable against one.", "The values with spin–orbit coupling rest on a further run, with no atom moved and the spins started along c. All the others leave it out. In our tests on six compounds, our DFT code and VASP differed by 0.01 eV per atom on average in the coupling's effect on the formation energy.", "The hull is built from a list of measured and predicted phases of these elements, in the same method. Most of those were relaxed by a learned potential and then loosely by DFT, which in a few left the potential's cell as it was.", "The energies of the metals with a U, and of O₂, F₂ and Cl₂, each have a shift that is fitted to measured formation enthalpies.", "Our list of phases has no other structure of this formula, so none was compared.", "In our tests on five chlorides and bromides, the gap in r²SCAN with a U was up to 1.5 eV too narrow.", "r²SCAN+U+rVV10 can choose the wrong magnetic order, or give one to a crystal that really has none."], "caution": "Some of these results are doubtful; see the notes after them.", "values": {"formation_energy_eV_per_atom": -1.254, "energy_above_hull_meV_per_atom": 65, "band_gap_eV": 2.06, "gap_is_direct": false, "least_direct_gap_eV": 2.11, "density_g_per_cm3": 4.05, "volume_Å3_per_atom": 45.06, "magnetic_order": "ferromagnetic", "kind_of_order_is_decided_in_this_method": false, "net_moment_μB_per_formula_unit": 3.0, "formation_energy_with_spin_orbit_eV_per_atom": -1.237, "band_gap_with_spin_orbit_eV": 2.03, "dimensions_of_bonding": 3, "is_polar": false, "nearest_neighbours_Å": {"V–I": 2.86, "Sc–I": 2.88, "Cs–I": 3.78}, "neighbours": {"Cs": "6 I at 3.78 Å", "Sc": "6 I at 2.88 Å [ScI₆ octahedron, angles 85 to 95°]", "V": "6 I at 2.86 Å [VI₆ octahedron, angles 86 to 95°]", "I": "1 V at 2.86 Å, 1 Sc at 2.88 Å (V–I–Sc 95°) and 1 Cs at 3.78 Å"}, "lowest_mixture_of_other_formulas": [{"formula": "Cs3Sc2I9", "space_group": "P6_3/mmc", "share_of_atoms": 0.518, "formation_energy_eV_per_atom": -1.636, "structure_is_from": "the Materials Project"}, {"formula": "VI2", "space_group": "P-3m1", "share_of_atoms": 0.333, "formation_energy_eV_per_atom": -0.774, "structure_is_from": "the Materials Project"}, {"formula": "ScI3", "space_group": "R-3", "share_of_atoms": 0.148, "formation_energy_eV_per_atom": -1.437, "structure_is_by_analogy": true}], "energy_above_that_mixture_meV_per_atom": 65}, "structure": {"cell": {"a": 7.33, "c": 8.716}, "sites": [["Cs", "1a", 0, 0, 0], ["Sc", "1d", "1/3", "2/3", 0.5], ["V", "1f", "2/3", "1/3", 0.5], ["I", "6l", 0.3605, 0.0022, 0.6891]], "relaxed_in": "r²SCAN+U+rVV10 (U = 1 eV on V)", "before_relaxation": {"source": "a calculated one from the Alexandria database", "space_group": "P312", "cell": {"a": 7.43, "c": 8.857}, "sites": [["Cs", "1a", 0, 0, 0], ["Sc", "1d", "1/3", "2/3", 0.5], ["V", "1f", "2/3", "1/3", 0.5], ["I", "6l", 0.3691, 0.0057, 0.6854]]}}, "notes_on_the_results": {"notes": ["Through its 6 I, Sc shares edges with 3 V. Through its 6 I, V shares edges with 3 Sc. That count leaves out Cs.", "The formation energy is relative to bcc Cs, hcp Sc (ferromagnetic in r²SCAN+rVV10, unlike the real metal; the moments lower that metal by about 40 meV per Sc atom), V's fitted energy and solid I₂.", "The magnetic order is undecided, since the lowest states are too close to rank with confidence. The spins lie 7.3 Å or more apart and hardly couple, so they would be paramagnetic at all but the lowest temperatures.", "Occupations of the d shells' natural orbitals, out of 1 for each spin, with U = 1 eV on V: V, majority 0.99 × 3, 0.19 × 2 and minority 0.14 × 2, 0.03 × 3.", "The band gap is indirect, from a point near k = (0.65, −0.3, 0.02) to Γ. Both edges of the gap belong to the majority spin. The least direct gap within one spin lies at M. Here k is in the reciprocal axes of the conventional cell."]}, "run_times": {"relaxation_and_ground_state": ["The learned potential PET-OMat, first guess at the structure, which DFT may not use (9 atoms): 10 s on 4 vCPUs (AMD EPYC).", "Our DFT code, r²SCAN+U+rVV10 single point, 3 runs (spin-polarised): from 8 s (9 atoms, 24 k-points, light settings) to 34 s (9 atoms, 3×3×3 k-mesh) on 4 vCPUs (AMD EPYC), summing to 55 s.", "Our DFT code, r²SCAN+U+rVV10 single point, 2 runs (18 atoms, 12 k-points, spin-polarised, light settings): 10 to 12 s each on 16 vCPUs.", "Our DFT code, r²SCAN+U+rVV10 relaxation, 4 runs (spin-polarised): from 9 s (9 atoms, 5×5×5 k-mesh, 2 steps) to 37 s (18 atoms, 75 k-points, 2 steps) on 16 vCPUs, summing to 70 s.", "Our DFT code, r²SCAN+U+rVV10 single point (9 atoms, 24 k-points, light settings): 15 s on 4 vCPUs (AMD EPYC).", "Our DFT code, r²SCAN+U+rVV10 single point with band energies, 3 runs (9 atoms, 150 k-points, spin-polarised): from 22 s to 74 s (both of those: bands at 38 k-points) on 16 vCPUs (Intel Xeon), summing to 2.0 min.", "Our DFT code, r²SCAN+U+rVV10 single point with band energies (9 atoms, 3×3×3 k-mesh, bands at 8 k-points, spin-polarised): 16 s on 4 vCPUs (AMD EPYC).", "Our DFT code, r²SCAN+U+rVV10+SOC single point with band energies (9 atoms, 3×3×3 k-mesh, bands at 8 k-points): 31 s on 16 vCPUs (Intel Xeon).", "Together these used 71 vCPU-minutes."]}}